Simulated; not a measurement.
{"fragment": "Ru(PF3)", "formula": "RuPF3", "face": "CsCl-type RuSi(110)", "about": "Part of a network of reactions for the thermal atomic layer deposition of RuSi on itself. The slab was cut from the crystal at rev-vdW-DF2's lattice (a = 2.931 Å), and is 6.3 Å thick, with its lowest 50% of atoms held and Ru and Si outermost. In rev-vdW-DF2 it had the lowest surface energy of 8 endings of 5 low-index faces that aren't polar, each in its smallest cell, at chemical potentials midway between those of the film's equilibria with its two neighbouring solids. In rev-vdW-DF2's tests of this slab with Cl, CO and an adatom, a finer k-mesh than the energies' moved an energy of adsorption by up to 0.03 eV (1.5%), a wider cell (where the site was the same) by 0.02 eV (1.1%), and more held layers by 0.04 eV (2.2%), where the percentages are of those energies' mean size. The film is taken to be this form of the crystal, though it may grow in another, or be amorphous.", "method": "Plane-wave PAW DFT. rev-vdW-DF2 made the structures and vibrations, from starts that learned potentials proposed, and r²SCAN+rVV10, optB88-vdW and RPBE are single points on those structures. optB88-vdW is close kin to rev-vdW-DF2, so their agreement shows little, and RPBE has no dispersion, so it binds large fragments too weakly. A star marks what is adsorbed. Each fragment is alone in its cell on a clean face, where a film that grows is crowded and rough. Energies are electronic, with no zero-point energy unless they say so. The slab is Ru32Si32, with its lowest 32 atoms held, in a cell of 0.97 nm² by 25 Å, with a dipole correction. Its k-mesh is 2×2 shifted for structures and 3×3 for energies, which are extrapolated from a Gaussian smearing of 0.2 eV. Each energy had a search for lower electronic states. rev-vdW-DF2's also tested for a magnet, and the other methods have spin only where it found one. Free molecules and solids were relaxed in rev-vdW-DF2 too, in cells and meshes of their own, and each method has one cutoff for them and the slab. Atoms count as bonded within 1.22 times the sum of their covalent radii plus 0.1 Å, and hollows of different stacking aren't told apart. Wavenumbers are with the slab held still, so by the reduced mass the stretch of a bond to one of its atoms is too low, by up to about half where that atom is much the lighter.", "search": "The learned potential PET-MAD relaxed 112 starts, which were made by docking it at random sites. It then tried 96 changes to the lowest. Another learned potential relaxed 144 more starts. DFT relaxed 5 of the proposed structures.", "known_errors": ["Against 9 binding energies of H, O and small molecules on Ru, Rh and Ir, derived from measurements, the mean absolute error was 0.33 eV (29% of the mean size) in rev-vdW-DF2, 0.49 (43%) in r²SCAN+rVV10, 0.33 (29%) in optB88-vdW and 0.29 (25%) in RPBE. In rev-vdW-DF2, all of them were too strong. RPBE's error is mostly that of NH₃ and two alkanes, which it binds too weakly or not at all. In rev-vdW-DF2, 7 differences between them of over 0.2 eV (0.61 on average) were 25% off, and 100% had the right sign. So rev-vdW-DF2 missed our pass mark (0.2 eV and 25%, with differences under 50% off and 85% right in sign). Trends between faces are barely tested. No measured case had a halogen, a precursor or a large ligand, or was on Mo or a compound.", "In all 26 whole reactions that were checked against tabulated enthalpies (of metal halides, carbonyls and RuO₄), all four methods put the way from the gaseous precursor to the film too far uphill, by a mean 1.6 to 1.9 eV a molecule (47% to 57% of the mean size). Their spread doesn't show this error, and how it's shared among the steps is unknown.", "A random 75 early fragments were searched again, about three times as hard and from another seed. In rev-vdW-DF2 that found a state over 0.1 eV lower (3% of a mean formation energy) in 6 of them, by at most 0.8 eV. The larger ones among them had had about 50 to 65 starts on PET-MAD, where later ones have 112."], "first_starts_that_became_something_else_on_PET-MAD": {"Ru(PF2)* + F*": 15, "Ru(PF)* + 2 F*": 4, "Ru(PF2)F*": 3}, "formation_energy_eV": {"reaction": "Ru(solid) + 3 HF(g) + PH3(g) → Ru(PF3)* + 3 H2(g)", "rev-vdW-DF2": -1.21, "r²SCAN+rVV10": -1.57, "optB88-vdW": -1.44, "RPBE": -0.54, "range": "1.03 eV, 87% of their mean size (0.36 eV without RPBE)", "signs": "agree"}, "in_rev-vdW-DF2": {"bonded": "Ru to 2 Ru and 2 Si", "bonds_to_the_slab_Å": {"Ru1–Si(s)": [2.27, 2.27], "Ru1–Ru(s)": [2.71, 2.73]}, "own_bonds_Å": {"Ru1–P3": 2.22, "F2–P3": 1.59, "P3–F4": 1.59, "P3–F5": 1.59}, "bader_charge_e": -0.72, "bader_charges_e": {"Ru1": -0.6, "F2": -0.81, "P3": 2.29, "F4": -0.79, "F5": -0.81}, "work_function_eV": {"clean": 5.14, "with_it": 5.43}, "d_band_centre_of_the_bonded_atoms_when_clean_eV": -1.33, "largest_move_of_a_slab_atom_Å": 0.23, "wavenumbers_cm-1": "21 34 44 87 139 145 202 206 259 338 347 484 787 796 797", "poses_and_their_eV_above_it_on_the_structures_mesh": [["Ru to 2 Ru and 2 Si", 0.0], ["Ru to 2 Ru and 2 Si; P to 1 Ru", 0.21]], "structure_Å": "Ru1 0.00 0.00 1.55; F2 -2.86 0.55 3.19; P3 -1.32 0.93 3.07; F4 -0.95 0.67 4.60; F5 -1.49 2.50 3.19; Si(s) 0.95 1.40 0.03; Si(s) -1.00 -1.36 0.03; Ru(s) 1.74 -1.23 -0.13; Ru(s) -1.77 1.25 -0.12"}, "run_times": ["a search for a fragment's poses with the learned potential PET-MAD (69 atoms): 440 s on 16 vCPUs (AMD EPYC).", "relaxations with a learned potential, and not DFT (69 atoms): 18 s on one shared H100.", "rev-vdW-DF2 relaxation of a slab, 6 runs (64 to 69 atoms): 22 to 250 s each on 16 vCPUs (AMD EPYC, Intel Xeon).", "rev-vdW-DF2 single point on a slab, with a search for lower electronic states, 3 runs (64 to 69 atoms): 13 to 226 s each on 16 vCPUs (AMD EPYC).", "r²SCAN+rVV10 single point on a slab, with a search for lower electronic states, 2 runs (64 to 69 atoms): 79 to 193 s each on 16 vCPUs (AMD EPYC).", "optB88-vdW single point on a slab, with a search for lower electronic states, 2 runs (64 to 69 atoms): 22 to 33 s each on 16 vCPUs (AMD EPYC).", "RPBE single point on a slab, with a search for lower electronic states, 2 runs (64 to 69 atoms): 19 to 41 s each on 16 vCPUs (AMD EPYC).", "rev-vdW-DF2 force constants of an adsorbate by finite differences in the DFT code (69 atoms): 798 s on 16 vCPUs (Intel Xeon)."]}